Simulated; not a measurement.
{"formula": "C6H16Cl6N4O4Re", "space_group": "P-1", "property": "refractive index and optical absorption", "method": {"name": "r²SCAN+rVV10 by independent particles, moved to HSE06's gap, without excitons, local fields, phonons or spin–orbit coupling", "program": "dft", "known_error": "We have no test on magnets, and in our tests on 54 other crystals with direct gaps over 1.2 eV, it missed the refractive index measured below the gap by 3% on average."}, "notes": ["In a magnet one shift for all transitions is crude, and those within an ion's own shell, which colour many such crystals, are missing. If p, d or f levels of Re form a band edge, spin–orbit coupling mixes them, which can brighten a weak or forbidden transition, though not one that parity forbids, and can shrink the spread between polarisations.", "Spin–orbit coupling, which is left out, may change the gap and this spectrum.", "The onsets share the error of HSE06's gap. In our one test on a magnet of a 4d or 5d metal HSE06's gap was about 2 eV wider than the measured one, and in 44 magnetic insulators of 3d metals it missed by 0.7 eV on average.", "Coordinates of k are in the reciprocal axes of the conventional cell.", "The remaining notes are on the crystal's structure and ground state.", "Without a U, the gap in r²SCAN+rVV10 of a compound with moments on an open d shell can be several times too narrow.", "With spin–orbit coupling a gap in r²SCAN+rVV10 is usually too narrow, so it needn't be nearer the real one than the gap without.", "The magnetic orders were compared without spin–orbit coupling, which is strong on Re, and can change which is lowest.", "r²SCAN+rVV10 can choose the wrong magnetic order, or give one to a crystal that really has none."], "caution": "The crystal's structure or ground state is in some doubt; see the notes after the results.", "values": {"refractive_index_at_long_wavelengths": 1.8, "electronic_permittivity": 3.25, "refractive_index_at_589_nm": 1.86, "refractive_index_at_589_nm_by_polarisation": {"at 62° from c": 1.7, "at 30° from c": 1.84, "at 33° from b": 2.02}, "birefringence_at_long_wavelengths": 0.257, "birefringence_at_589_nm": 0.315, "abbe_number": 19, "onset_of_direct_absorption_at_1_per_μm_eV": 3.5, "onset_above_band_gap_eV": 0.39, "onset_of_direct_absorption_at_10_per_μm_eV": 4.18, "direct_absorption_at_589_nm_per_μm": 0, "efficiency_of_an_ideal_solar_cell_0.5_μm_thick_by_direct_absorption_percent": 0.8}, "structure": {"cell": {"a": 7.846, "b": 7.964, "c": 8.155, "alpha": 108.5, "beta": 111.93, "gamma": 99.69}, "sites": [["N", "2i", 0.3157, 0.5976, 0.5468], ["N", "2i", 0.4639, 0.6712, 0.3907], ["H", "2i", 0.1409, 0.7762, 0.5265], ["H", "2i", 0.1716, 0.6028, 0.8796], ["H", "2i", 0.271, 0.4456, 0.8574], ["H", "2i", 0.2633, 0.1396, 0.792], ["H", "2i", 0.2879, 0.5593, 0.6475], ["H", "2i", 0.3265, 0.8651, 0.3181], ["H", "2i", 0.4453, 0.3135, 0.6721], ["H", "2i", 0.4749, 0.2753, 0.9407], ["Re", "1a", 0, 0, 0], ["C", "2i", 0.2466, 0.7261, 0.4893], ["C", "2i", 0.3391, 0.7717, 0.3897], ["C", "2i", 0.4485, 0.5643, 0.486], ["O", "2i", 0.2743, 0.5674, 0.8521], ["O", "2i", 0.3609, 0.2524, 0.8221], ["Cl", "2i", 0.0581, 0.0768, 0.3271], ["Cl", "2i", 0.066, 0.3189, 0.0551], ["Cl", "2i", 0.3293, 0.0292, 0.09]], "relaxed_in": "r²SCAN+rVV10", "starting_structure": "a measured one from the Crystallography Open Database"}, "ground_state": {"method": "r²SCAN+rVV10", "program": "dft", "energy_above_hull_meV_per_atom": 139, "magnetic_order": "ferromagnetic", "kind_of_order_is_decided_in_this_method": false}, "notes_on_the_results": {"notes": ["Every transition is moved up by 0.97 eV, which makes the least direct gap 3.50 eV, as in HSE06. The band gap in HSE06 is 3.11 eV, and without a phonon or the flip of a spin nothing is absorbed between the two.", "The transition across r²SCAN+rVV10's least direct gap, at a point near k = (0.04, −0.27, 0.56), is weak: its Kane energy 2|p|²/m is 0.04 eV, as a mean over polarisations. The first transition at that point whose mean Kane energy is 1 eV or more lies 0.82 eV higher.", "Some polarisation reaches 1 per μm at 3.50 eV, and at 4.44 eV all of them do, a spread of 0.94 eV. The first polarisation lies at 31° from b and the last at 46° from c, 83° apart. In between, the strongest absorption falls back to 0.02 per μm, at 4.12 eV.", "Up to 10 eV, the mean ε₂, smoothed by 0.1 eV, has peaks of 4.8 at 4.3 eV, 3.3 at 5.1 eV, 2.4 at 6.9 eV and 2.5 at 8.4 eV.", "Sunlight (AM1.5G) offers 1.3 mA/cm² above the band gap of 3.11 eV, of which a film 500 nm thick on a mirror, with no reflection at its front, absorbs 0.3 by direct transitions. With only the radiative loss of a perfect absorber with that gap, a film's efficiency would be 0.8%.", "The remaining notes are on the crystal's structure and ground state.", "The magnetic order is undecided, since the lowest states are too close to rank with confidence. The spins lie 7.8 Å or more apart and hardly couple, so they would be paramagnetic at all but the lowest temperatures.", "The gap depends on the order: in r²SCAN+rVV10 and on the same k-points, another state, with opposed spins and no net moment, has a gap that is 0.06 eV wider."]}, "run_times": {"this_property": ["HSE06 single point with band energies (37 atoms, 3×3×3 k-mesh, bands at 10 k-points, spin-polarised): 82 s on 32 vCPUs (Intel Xeon).", "r²SCAN+rVV10 single point with independent-particle optics (37 atoms, 96 k-points, 175 bands, k·p interpolation between the k-points, spin-polarised): 1.9 min on 16 vCPUs (Intel Xeon).", "r²SCAN+rVV10 single point with independent-particle optics (37 atoms, 96 k-points, 1 k-point for the optics, 60 empty bands, spin-polarised): 80 s on 16 vCPUs (Intel Xeon).", "Together these used 95 vCPU-minutes."]}}